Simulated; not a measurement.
{"formula": "MgFe2NbO6", "space_group": "P1", "property": "a calculation that gave no result", "of": {"calculation": "the spins' linear response", "settings": {"transition": "Curie", "functional": "r2SCAN"}}, "method": {"name": "the spins' linear response, for the crystal as relaxed in r²SCAN+U (U = 2.5 eV on Fe)", "program": "dft"}, "notes": ["The remaining notes are on the crystal's structure and ground state.", "In our tests on oxides, the gap in r²SCAN with a U missed measured ones by 0.5 eV on average, and was about as often too wide as too narrow.", "r²SCAN+U can choose the wrong magnetic order, or give one to a crystal that really has none."], "caution": "The crystal's structure or ground state is in some doubt; see the notes after the results.", "structure": {"cell": {"a": 5.148, "b": 5.159, "c": 5.521, "alpha": 91.02, "beta": 116.83, "gamma": 119.56}, "sites": [["Mg", "1a", 0, 0, 0], ["Fe", "1a", 0.4166, 0.7044, 0.1252], ["Fe", "1a", 0.4265, 0.2108, 0.6398], ["Nb", "1a", 0.0009, 0.4987, 0.5047], ["O", "1a", 0.1952, 0.7824, 0.3181], ["O", "1a", 0.2076, 0.9059, 0.8007], ["O", "1a", 0.5027, 0.5937, 0.8123], ["O", "1a", 0.5336, 0.3939, 0.3219], ["O", "1a", 0.8919, 0.2952, 0.7992], ["O", "1a", 0.9308, 0.1309, 0.3229]], "relaxed_in": "r²SCAN+U (U = 2.5 eV on Fe)", "starting_structure": "a calculated one from the Alexandria database"}, "ground_state": {"method": "r²SCAN+U", "program": "dft", "energy_above_hull_meV_per_atom": 24, "magnetic_order": "ferrimagnetic"}, "notes_on_the_results": {"notes": ["The calculation in r²SCAN gave no ordering temperature. The response leaves out the U with which the crystal was relaxed. In this calculation its electrons settled in a metallic state, which is probably not their lowest, so there are no values.", "The remaining notes are on the crystal's structure and ground state.", "The lowest calculated mixture of competing phases rests on the fitted energy of Fe, with which that metal's compounds are usually off by 0.1 eV for each of its atoms, and seldom by over 0.3. Alloys and other metal-rich compounds of Fe are left out in r²SCAN+U, and one of them might lower the mixture."]}, "run_times": {"this_calculation": ["r²SCAN single point (10 atoms, 168 k-points, spin-polarised, light settings): 20 s on 16 vCPUs (AMD EPYC)."]}}